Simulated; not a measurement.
{"formula": "BaAu2In2", "space_group": "C2/m", "property": "Bader charges", "method": {"name": "r²SCAN, with Bader's analysis of the density", "program": "our DFT code", "known_error": "In our tests on over 100 crystals, our DFT code's and VASP's mean charges of an element differed by 0.01 e in the median, and by about 0.3 e at most, in perchlorates, where our DFT code's match a calculation with all the electrons."}, "notes": ["A Bader charge is not an oxidation state: in a salt it's usually smaller, and in an alloy it also counts how the atoms share the space.", "Our own script averages the atoms' charges, and gives any maximum of the density on a bond between two like atoms of a non-metal or metalloid to those atoms.", "Electrons between the atoms, as in an electride, count as an atom's unless the density has a maximum there.", "The values leave out spin–orbit coupling."], "values": {"mean_charges_e": {"Ba": 1.34, "Au": -0.92, "In": 0.25}, "mean_basin_volumes_Å3": {"Ba": 27.9, "Au": 28.6, "In": 25.0}}, "structure": {"cell": {"a": 7.283, "b": 7.088, "c": 6.217, "beta": 122.77}, "sites": [["Ba", "2a", 0, 0, 0], ["Au", "4h", 0, 0.2067, 0.5], ["In", "4i", 0.3924, 0, 0.7155]], "relaxed_in": "r²SCAN", "starting_structure": "a calculated one from the Alexandria database"}, "ground_state": {"method": "r²SCAN", "program": "our DFT code", "energy_above_hull_meV_per_atom": 39, "magnetic_order": "none"}, "notes_on_the_results": {"notes": ["The remaining notes are on the crystal's structure and ground state.", "The crystal lies 39 meV per atom above another structure of this formula, a measured one (COD 4308151) in space group Pnma."]}, "run_times": {"this_property": ["Our DFT code, r²SCAN single point with Bader charges (5 atoms, 704 k-points): 46 s on 4 vCPUs (Intel Xeon)."]}}